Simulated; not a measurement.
{"formula": "ThSe3", "space_group": "P2_1/m", "property": "one free layer's structure and bands, and the energy to peel it off the crystal", "method": {"name": "r²SCAN+rVV10, with HSE06 for the gap that is marked so", "program": "dft", "known_error": "In our tests its exfoliation energies lay within the wide scatter of measurements for three crystals and 35% under the one measurement for a fourth, the gaps of 11 monolayers were on average a fifth narrower than tunnelling spectra give on a substrate (which itself narrows them), and the ionisation energies of three dichalcogenides were within 0.15 eV of the usual values on a substrate, so that with the narrow gaps their affinities came out 0.4 to 0.6 eV too large, while wide-gap BN's ionisation energy was 1.5 eV too small. Those tests were all without HSE06."}, "notes": ["X lies along the layer's a, and Y along its b.", "The layer's other figures leave out spin–orbit coupling.", "The shortest contact between the crystal's layers is Se–Se.", "The layer was relaxed with about 14 Å of vacuum between its images, keeping its symmetry, and wasn't tested for distortions or unstable vibrations. Its cell is converged to about 0.3% by its stress, with any steps made between relaxations in fixed cells.", "The space group and the ground state are the bulk crystal's, as are the sizes of the errors in the later notes, though their warnings about the method hold for the layer too.", "The remaining notes are on the crystal's structure and ground state.", "The gap in r²SCAN+rVV10 is typically 20 to 30% too narrow, by our tests."], "caution": "Some of these results are doubtful; see the notes after them.", "values": {"exfoliation_energy_meV_per_Å2": 17.6, "exfoliation_energy_meV_per_atom": 53, "layer_band_gap_eV": 1.68, "layer_gap_is_direct": false, "layer_least_direct_gap_eV": 2.09, "layer_valence_top_at": "a point 0.3 of the way from Γ to X", "layer_conduction_bottom_at": "Y", "layer_band_gap_hse06_eV": 2.33, "layer_band_gap_with_spin_orbit_eV": 1.61, "layer_ionisation_energy_eV": 6.3, "layer_electron_affinity_eV": 4.62, "layer_magnetic_order": "none", "layer_thickness_between_outermost_nuclei_Å": 6.48, "layer_strain_when_freed_percent": {"least": -0.3, "greatest": 0.2}, "layer_spacing_in_the_crystal_Å": 9.54, "shortest_contact_between_layers_Å": 3.91}, "structure": {"free_layer": {"layer_group_in_its_standard_setting": "pmmn", "cell": {"a": 4.227, "b": 5.758, "gamma": 90.0}, "columns": ["element", "x", "y", "height_Å"], "atoms": [["Th", 0.75, 0.25, -1.516], ["Th", 0.25, 0.75, 1.516], ["Se", 0.25, 0.0441, -3.238], ["Se", 0.25, 0.4559, -3.238], ["Se", 0.75, 0.75, -0.587], ["Se", 0.25, 0.25, 0.587], ["Se", 0.75, 0.5441, 3.238], ["Se", 0.75, 0.9559, 3.238]], "relaxed_in": "r²SCAN+rVV10"}, "bulk_crystal": {"cell": {"a": 5.746, "b": 4.239, "c": 9.624, "beta": 97.33}, "sites": [["Th", "2e", 0.2161, 0.25, 0.3412], ["Se", "2e", 0.0355, 0.25, 0.8334], ["Se", "2e", 0.6255, 0.25, 0.8437], ["Se", "2e", 0.736, 0.25, 0.4388]], "relaxed_in": "r²SCAN+rVV10", "starting_structure": "a calculated one from the Materials Project"}}, "ground_state": {"method": "r²SCAN+rVV10", "program": "dft", "energy_above_hull_meV_per_atom": 6, "magnetic_order": "none"}, "notes_on_the_results": {"notes": ["Where the edges lie is less sure than the gap, since other valleys may come close.", "In HSE06, by the DFT code, at the same positions and without spin–orbit coupling, the layer's gap is 2.33 eV, indirect by 0.39 eV. The crystal's gap in HSE06 is 2.11 eV.", "In the DFT code's r²SCAN+rVV10, the layer's gap is 1.61 eV with spin–orbit coupling and 1.68 eV without."]}, "run_times": {"this_property": ["r²SCAN+rVV10 single point, 9 runs (8 atoms): from 10 s to 23 s (both of those: 72 k-points) on 4 vCPUs (AMD EPYC), summing to 2.1 min.", "r²SCAN+rVV10 relaxation in a fixed cell, 4 runs (8 atoms, 24 k-points, cell with vacuum): from 8 s to 21 s (both of those: 5 steps) on 16 vCPUs (AMD EPYC), summing to 50 s.", "r²SCAN+rVV10 single point with band energies, 4 runs (8 atoms, cell with vacuum): from 10 s (24 k-points, bands at 44 k-points) to 13 s (20 k-points, bands at 44 k-points) on 16 vCPUs (AMD EPYC), summing to 44 s.", "r²SCAN+rVV10 single point with band energies, 6 runs (8 atoms, cell with vacuum): from 11 s (20 k-points, bands at 2 k-points) to 18 s (20 k-points, bands at 27 k-points) on 4 vCPUs (AMD EPYC), summing to 91 s.", "HSE06 single point with band energies (8 atoms, 24 k-points, bands at 5 k-points, cell with vacuum): 20 s on 32 vCPUs (AMD EPYC).", "HSE06 single point with band energies (8 atoms, 72 k-points, bands at 2 k-points): 28 s on 16 vCPUs (AMD EPYC).", "r²SCAN+rVV10+SOC single point with band energies (8 atoms, 18 k-points, bands at 15 k-points, cell with vacuum): 34 s on 16 vCPUs (AMD EPYC).", "Together these used 67 vCPU-minutes."]}}